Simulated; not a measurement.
{"formula": "Nb4Pd", "space_group": "C2/m", "property": "Bader charges", "method": {"name": "r²SCAN, with Bader's analysis of the density", "program": "our DFT code", "known_error": "In our tests on over 100 crystals, our DFT code's and VASP's mean charges of an element differed by 0.01 e in the median, and by about 0.3 e at most, in perchlorates, where our DFT code's match a calculation with all the electrons."}, "notes": ["Sites are numbered by element in the order of the structure's list, and are given only where an element's atoms differ by 0.05 e or more.", "A Bader charge is not an oxidation state: in a salt it's usually smaller, and in an alloy it also counts how the atoms share the space.", "Our own script averages the atoms' charges, and gives any maximum of the density on a bond between two like atoms of a non-metal or metalloid to those atoms.", "Electrons between the atoms, as in an electride, count as an atom's unless the density has a maximum there."], "caution": "The crystal's structure or ground state is in some doubt; see the notes after the results.", "values": {"mean_charges_e": {"Nb": 0.26, "Pd": -1.04}, "charges_of_unlike_sites_e": {"Nb1": 0.21, "Nb2": 0.32}, "mean_basin_volumes_Å3": {"Nb": 16.7, "Pd": 19.4}}, "structure": {"cell": {"a": 13.386, "b": 4.718, "c": 2.755, "beta": 96.92}, "sites": [["Nb", "4i", 0.2033, 0, 0.8128], ["Nb", "4i", 0.4017, 0, 0.5791], ["Pd", "2a", 0, 0, 0]], "relaxed_in": "r²SCAN", "starting_structure": "a calculated one from the Alexandria database"}, "ground_state": {"method": "r²SCAN", "program": "our DFT code", "energy_above_hull_meV_per_atom": 70, "magnetic_order": "none"}, "notes_on_the_results": {"notes": ["The remaining notes are on the crystal's structure and ground state.", "Another structure of this formula, one from the Materials Project in space group Fmmm, lies 45 meV per atom below the crystal."]}, "run_times": {"this_property": ["Our DFT code, r²SCAN single point with Bader charges (5 atoms, 1,080 k-points): 25 s on 4 vCPUs (AMD EPYC)."]}}